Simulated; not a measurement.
{"title": "H• breaking the Ge–Ge back bond of (*Ge)₂GeF₂, on Ge(111), with one F on each top Ge atom (after 1 F₂)", "sort": "a radical's attack on a back bond", "process": "chemical etching, by neutral molecules or atoms in a vacuum, with no ions, light or solvent", "equation": "(*Ge)₂GeF₂ + H(g) → (*Ge)GeHF₂ + *Ge•", "notation": "A star marks an atom that is bound to the rest of the solid, a dot a dangling bond, and (g) one molecule or atom in the gas.", "surface": "Ge(111), with one F on each top Ge atom. It was made from the H-ended face, with F in place of each H. The surface had already been through (*Ge)₃GeF + F₂(g) → (*Ge)₂GeF₂ + *GeF. Each earlier step gave the lowest such product that a search found, whatever its barrier.", "molecules": ["H, hydrogen atom"], "series": [{"series": "A radical breaks one of a surface atom's bonds (the surface: Ge(111), with one F on each top Ge atom; the site: 1; the bond: to *Ge (a back bond); the atom's end groups: F₂; the atom's bonds to the solid: 2; the atom that the radical attacks: the reacting one; the earlier steps: 1 × F₂)", "what_changes": "the etchant", "here": "H"}, {"series": "A radical breaks one of a surface atom's bonds (the etchant: H; the atom's end groups: F₂; the atom's bonds to the solid: 2; the atom that the radical attacks: the reacting one; the earlier steps: 1 × F₂; the kind of bond: one to the solid)", "what_changes": "the surface and its site, and where an atom has unlike bonds the one that breaks", "here": "Ge(111), with one F on each top Ge atom; site 1; (*Ge)₂GeF₂; bond to *Ge (a back bond)"}, {"series": "A radical breaks one of a surface atom's bonds (the etchant: H; the surface: Ge(111), with one F on each top Ge atom; the site: 1; the atom's end groups at first: F; the atom that the radical attacks: the reacting one; the kind of bond: one to the solid; the earlier steps' gas: F₂)", "what_changes": "the number of earlier steps on that atom", "here": "1, (*Ge)₂GeF₂, bond to *Ge (a back bond)"}, {"series": "A radical breaks one of a surface atom's bonds (the etchant: H; the surface: Ge(111), with one X on each top Ge atom; the site: 1; the bond: to *Ge (a back bond); the atom's end groups: X₂; the atom's bonds to the solid: 2; the atom that the radical attacks: the reacting one; the earlier steps: 1 × X₂)", "what_changes": "the halogen X", "here": "F"}], "method": {"slab": "The slab was cut from the bulk crystal, with 3 bilayers and an H-capped back. The lowest bilayer and its H are held. For this record DFT relaxed all but the 27 held atoms of the slab's 74 (Ge₅₄H₉F₁₁), in a periodic cell of 12.00 by 12.00 Å at 120° (1.25 nm²) that is 25 Å high. The cell's sides and the held atoms' places were set beforehand, with our DFT code, another plane-wave PAW code.", "dft": "Plane-wave PAW DFT in VASP 6.6.1, with a cutoff of 500 eV, a 2×2 mesh of k-points shifted from Γ by 0.5 and 0.5 of a step, Gaussian smearing of 0.01 eV and a dipole correction. Each gas is one molecule in a box, at the same cutoff. The PAW datasets are VASP's F_GW_new, Ge_GW, Ge_d and H_GW, whose projectors are applied in real space on slabs. Of an element's two, the one with the d shell as valence is for its atoms in the bonds that the search named, those that leave, those bound to N, O or F before the step, and a gas's. Structures were converged on r²SCAN+rVV10's own forces, to 0.03 eV/Å unless a doubt says otherwise, by our optimiser, in which a learned potential only chooses the next point. Each energy is then a single point from a fresh start, with its total moment held at a whole number. Where a closed shell on a slab had orbitals that polarise easily, or a narrow gap, a start with opposed moments was tried too, and a triplet if that won, if the gap was narrow or, in r²SCAN+rVV10, if one atom had filled and empty levels close together. A molecule with a small gap was tried at other total moments. Other methods began from r²SCAN+rVV10's moments, and on a slab kept an open shell's total. The lowest state is given, and that search can miss a lower one. The values in HSE06-D3(BJ), rev-vdW-DF2 and RPBE are such single points on r²SCAN+rVV10's structures, and not those methods' own minima or saddles. RPBE has no dispersion term, so can put a state that dispersion binds, as it does a large adsorbed molecule, far too high. Short launches in RPBE start each run, seed its spins, and print the charges of r²SCAN+rVV10's orbitals, which they then hold still. Their energies and forces, of which VASP can warn, aren't used. HSE06's exact exchange is on VASP's coarser grid (PRECFOCK = Fast), which by an estimate puts about 1% of such cases off by 0.02 to 0.05 eV, or over 10% of a small value.", "search": "Paths were searched with the potential PET-MAD (PET-MAD-S 1.6, learned from r²SCAN without spin), with D3(BJ) added. From 2 choices of reacting atoms it relaxed 80 poses with the bonds half made, tried to climb from 13 of them to saddles, and drove the bonds from 26 other starts, and found 0 paths. The lowest paths, if any, were then tried in DFT. A lower path, or another reaction altogether, may exist. Any barrier between the gas and the path's start wasn't searched for in DFT. Beside those counts, a second search from 33 new starts, with another learned potential, offered DFT no further path. Paths that begin after some other reaction were refused. The lowest product was also sought by a second search, from new starts. Products with no other broken bond were also sought from every side of the bond. The searches for paths gave DFT none of this step. In a further try DFT led the etchant to the bond along 5 open lines, which PET-MAD had helped to choose. On a line, one of the etchant's atoms was held near points 0.2 Å apart while the rest relaxed roughly, and was then let go. Saddles were sought freely from the humps of any line that ended as asked. Of 5 starts, 5 gave the step's new bonds with no other change, and none took the etchant to another atom or bond. The path that is given came from that try.", "clusters": "A value “on a cluster” is the slab's in HSE06-D3(BJ), plus the named method's less HSE06-D3(BJ)'s on H16F3Ge7, which is cut from each structure around the reacting atoms, with H on its 15 cut bonds. A gas is its own cluster. Those runs are PySCF's, all-electron and scalar-relativistic (X2C), with density fitting and no counterpoise correction. The functionals are in x2c-TZVPPall with added diffuse functions, and the VV10 and rVV10 terms are evaluated on densities that were converged without them. Whatever the cluster leaves out, such as most of a molecule's binding by dispersion, stays the hybrid's. As a test of the cut, the change from r²SCAN+rVV10 to HSE06-D3(BJ) in the reaction energy differs by 0.02 eV between cluster and slab, or 1% of that value. In six steps of deposition, ωB97M-V's values on a cluster lay a mean 0.07 eV (6%) from its values on the whole slab in our DFT code, mostly binding more, and 0.19 eV (25%) for one adsorption.", "zero_point_terms": "They are harmonic, from the vibrations of 10 atoms at and around the reacting bonds, with all the others held. DFT's are from central differences of 0.03 Å, which soften the turning of an X–H, so that a free H₂'s or HF's reads up to about 200i cm⁻¹. "}, "known_errors": ["For five abstractions of H from silanes and germane by H or Br atoms in the gas, whose measured activation energies are 0.03 to 0.22 eV, r²SCAN+rVV10 and HSE06-D3(BJ) gave no barrier, and CCSD(T) on r²SCAN+rVV10's paths was 67% too low, so all missed our mark. The highest step of one atom's removal didn't predict the measured activation energies of eight whole etches of Si and SiO₂, and missed our mark. Three of those, all by halogens or their atoms, had a stage for which no path to a stable product was found, and the other five were off by 0.8 eV on average (about 80%). These checks, and any counts of repeated searches, are from calculations in our DFT code, another code. The quickest 26 of 28 steps that were searched afresh in both codes had the same sort of outcome, though in one a search found only a part of the path. Their r²SCAN+rVV10 barriers and other energies differed by a mean 0.018 eV (under 2%), and by at most 0.05 eV but for two reaction energies (0.13 and 0.28 eV), whose searches probably found different products. The other 2 weren't compared.", "In a random 44 steps with a whole barrier, a harder search from another seed moved that by a mean 0.04 eV (3%), and lowered no highest saddle by over 0.05 eV, but in two it found only a barrier 0.3 or 0.5 eV (5 or 48%) higher. Of eight with a partial or stray path, it lowered one by 1.05 eV (75% of those barriers' mean). Of 11 with no barrier, it gave a saddle in one. ", "Energies are electronic ones, extrapolated to no smearing, with no zero-point, thermal or entropy terms and no spin–orbit coupling. They hold for this slab and coverage, and the slab's size wasn't varied for this case.", "A surface that earlier steps prepared may not be in its lowest form. "], "doubts": ["Semilocal DFT spreads an unpaired electron too widely, which usually lowers a radical's barriers, and can remove them.", "In the surface before the step F74 lies 1.8 Å under Ge46, where it may not get directly from the gas."], "reacting_bonds": {"mechanism_searched": "The radical binds to the reacting Ge atom, and the bond parts. An attack on the bond's other atom is another step.", "site_and_mechanism": "directly", "bonds_to_form": ["Ge46–H75"], "bonds_to_break": ["Ge46–Ge40"]}, "outcome": "No barrier was found along this path. DFT followed it to the reacted state. It starts 0.05 eV below the reactants apart, with the gas's nearest atom 2.7 Å from one of the surface's. The etchant was led in along one line, and was let go 2.0 Å from the atom at which it was aimed. From any point to a later one the energy rose by no more than 0.01 eV. A free etchant may well be drawn to another atom first.", "values": [{"quantity": "barrier from the path's start to its end", "definition": "No saddle was found, in r²SCAN+rVV10. The other methods didn't test that.", "eV": {"r²SCAN+rVV10": 0.0}}, {"quantity": "reaction energy", "definition": "The energy of the path's end less that of the reactants apart. It's negative where the step releases energy. The product is the minimum in which this path ends, and may not be the lowest.", "eV": {"r²SCAN+rVV10": -1.39, "HSE06-D3(BJ)": -1.33, "rev-vdW-DF2": -1.48, "RPBE": -1.38, "ωB97M-V on a cluster": -1.4}, "agreement": "The slab's 3 methods with dispersion agree on the sign, and span 0.15 eV, or 11% of r²SCAN+rVV10's value. RPBE, without dispersion, has the same sign as r²SCAN+rVV10.", "zero_point_term_to_add_eV": {"r²SCAN+rVV10": 0.19}}, {"quantity": "reaction energy to the lowest product found", "definition": "The same equation's energy, to the lowest product of a separate search over sites and conformers, which a learned potential proposed and DFT relaxed. No path to that product was calculated. This case's series take this value. Its route or site: directly. In it Ge40 is bonded to Ge49, Ge50 and Ge31; Ge46 is bonded to H75, F73, F64 and Ge37; H75 is bonded to Ge46.", "eV": {"r²SCAN+rVV10": -1.59, "HSE06-D3(BJ)": -1.48, "rev-vdW-DF2": -1.73, "RPBE": -1.55}, "agreement": "The slab's 3 methods with dispersion agree on the sign, and span 0.25 eV, or 16% of r²SCAN+rVV10's value. RPBE, without dispersion, has the same sign as r²SCAN+rVV10."}], "states": {"about": "All of these are r²SCAN+rVV10's, unless a key names another method. An atom's number is its place in the cell, and a bonded neighbour is any atom within about 1.3 times the sum of the covalent radii, which at a saddle can be a mere contact. Energies count from the surface before the step, with any arriving gas far away. Stiff vibrations are the harmonic ones above 1300 cm⁻¹, of the atoms around the reacting bonds alone. An atom's moment is that within its Voronoi cell. A slab's gap and edges are those of the whole thin slab at its k-points, surface states and underside included, so they aren't the material's own. Those points omit Γ, so they can overstate even the slab's gap, and serve only to compare states. The dipole is the whole cell's, and is positive where its positive end is on top. Bader's charges are left out where their basins were doubtful, and on a slab with covalent bonds between like atoms, where their signs can mislead. Hirshfeld's are on another scale, and are usually several times smaller. ", "in_order": [{"state": "the surface before the step", "is": "a minimum", "lengths_Å": {"Ge46–Ge40": 2.43}, "bonded_neighbours_Å": {"Ge40": "Ge49 2.42, Ge50 2.42, Ge46 2.43, Ge31 2.49", "Ge46": "F64 1.74, F73 1.76, F74 2.31, Ge37 2.43, Ge40 2.43"}, "hirshfeld_charges_e": {"Ge40": 0.01, "Ge46": 0.36}, "gap_eV": {"r²SCAN+rVV10": 1.49, "HSE06-D3(BJ)": 1.84}, "band_edges_from_the_vacuum_eV": {"r²SCAN+rVV10": {"highest_filled": -7.59, "lowest_empty": -6.09}, "HSE06-D3(BJ)": {"highest_filled": -7.89, "lowest_empty": -6.05}}, "dipole_e_Å": -2.0}, {"state": "the arriving gas", "is": "an atom of H", "bonded_neighbours_Å": {"H75": "none"}, "hirshfeld_charges_e": {"H75": 0.0}, "moments_muB": {"molecule": 1.0, "H75": 1.0}}, {"state": "the path's start", "is": "no minimum, but the outer end of the line along which the etchant was led", "energy_eV": -0.05, "lengths_Å": {"Ge46–H75": 3.5, "Ge46–Ge40": 2.43}}, {"state": "the path's end", "is": "a minimum", "energy_eV": -1.39, "lengths_Å": {"Ge46–H75": 1.52, "Ge46–Ge40": 3.6}, "stiff_vibrations_per_cm": [2130], "bonded_neighbours_Å": {"Ge40": "Ge49 2.41, Ge50 2.41, Ge31 2.42", "Ge46": "H75 1.52, F64 1.72, F73 1.75, Ge37 2.45", "H75": "Ge46 1.52"}, "hirshfeld_charges_e": {"Ge40": 0.03, "Ge46": 0.44, "H75": -0.02}, "moments_muB": {"cell": 1.0, "Ge40": 0.49}, "gap_eV": {"r²SCAN+rVV10": 0.67, "HSE06-D3(BJ)": 1.01}, "dipole_e_Å": -1.91}]}, "structures": {"about": "Positions in Å of the reacting groups and the atoms that hold them, with the vacuum along +z. The minima and saddles are r²SCAN+rVV10's. The slab is periodic in its plane, so two bonded atoms may be printed a cell apart.", "the path's start": "Ge31 5.96 8.07 11.72; Ge37 1.97 8.24 14.19; Ge40 6.04 8.25 14.20; Ge46 4.00 7.65 15.39; Ge49 8.03 7.04 14.86; Ge50 6.06 10.58 14.86; F64 4.01 8.63 16.83; F73 4.00 6.04 16.09; F74 4.01 6.27 13.55; H75 5.64 7.17 18.45", "the path's end": "Ge31 6.00 8.08 11.61; Ge37 1.98 8.19 14.30; Ge40 5.92 8.17 14.03; Ge46 3.21 7.38 16.26; Ge49 7.89 7.00 14.80; Ge50 5.95 10.47 14.78; F64 2.27 8.10 17.50; F73 2.77 5.69 16.40; F74 4.17 6.22 14.18; H75 4.68 7.53 16.61"}, "run_times": ["search for the lowest product with the learned potential PET-MAD and D3(BJ), 2 runs (74 to 75 atoms): 149 to 231 s each on 16 vCPUs (AMD EPYC).", "relaxations with the learned potential PET-MAD and D3(BJ) (74 atoms): 149 s on 8 vCPUs (AMD EPYC).", "search for the step's paths with the learned potential PET-MAD and D3(BJ), 2 runs (75 atoms): 1,166 to 3,008 s each on 16 vCPUs (AMD EPYC, Intel Xeon).", "starts for a second search with the learned potential PET-MAD and D3(BJ), 2 runs (75 atoms): 117 to 241 s each on 8 vCPUs (AMD EPYC).", "searches for saddles and their ends with a learned potential, and not DFT, 2 runs (75 atoms): 25 to 80 s each on one shared H100.", "single points on a second search's paths with the learned potential PET-MAD and D3(BJ) (75 atoms): 20 s on 4 vCPUs (AMD EPYC).", "single points of a molecule or a capped cluster in HSE06-D3(BJ), ωB97M-V, r²SCAN+rVV10, in a triple-zeta basis, in PySCF, 2 runs (37 to 38 atoms): 1,215 to 3,783 s each on 32 vCPUs (Intel Xeon).", "single points of a molecule or a capped cluster in HSE06-D3(BJ), ωB97M-V, r²SCAN+rVV10, in a triple-zeta basis, in PySCF (1 atoms): 7 s on 8 vCPUs (Intel Xeon).", "search for open lines to the bond with the learned potential PET-MAD and D3(BJ) (75 atoms): 249 s on 16 vCPUs (AMD EPYC).", "first guesses at the step's saddles with the learned potential PET-MAD and D3(BJ) (75 atoms): 174 s on 16 vCPUs (AMD EPYC).", "relaxations with a learned potential, and not DFT (75 atoms): 10 s on one shared H100.", "checks of the proposed structures with the learned potential PET-MAD and D3(BJ) (75 atoms): 21 s on 8 vCPUs (AMD EPYC).", "search for an intact product with the learned potential PET-MAD and D3(BJ) (75 atoms): 469 s on 16 vCPUs (AMD EPYC).", "single points of a molecule or a capped cluster in HSE06-D3(BJ), ωB97M-V, r²SCAN+rVV10, in a triple-zeta basis, in PySCF, 2 runs (25 to 26 atoms): 318 to 845 s each on 16 vCPUs (AMD EPYC, Intel Xeon)."]}